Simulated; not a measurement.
{"formula": "CaMgIn", "space_group": "I4/mmm", "property": "relaxed structure and formation energy", "method": {"name": "r²SCAN", "program": "dft", "known_error": "On alloys and other crystals with few anions or none in our tests, it missed measured formation enthalpies by 0.05 eV per atom and volumes by 1.5% on average. Its competing phases and elements may have used any of our builds. Put on one zero, their energies agreed within 0.13 meV per atom in nine of ten, but about one magnetic run in fifty ended in another state."}, "notes": ["A learned potential took the relaxation's first steps, and DFT finished it. No distortion of lower symmetry was looked for, except any that an order of spins or orbitals brings, so the crystal may be unstable against one.", "The hull is built from a list of measured and predicted phases of these elements, in the same method. Most of those were relaxed by a learned potential and then loosely by DFT, which in a few left the potential's cell as it was.", "The states at the Fermi level are averaged over about 0.1 eV.", "The formation energy is relative to fcc Ca, hcp Mg and tetragonal In."], "caution": "Some of these results are doubtful; see the notes after them.", "values": {"formation_energy_eV_per_atom": -0.367, "energy_above_hull_meV_per_atom": 51, "cohesive_energy_eV_per_atom": 2.43, "band_gap_eV": 0.0, "states_at_fermi_level_per_eV_per_atom": 0.56, "unenhanced_sommerfeld_coefficient_mJ_per_K2_per_mol_of_atoms": 1.32, "density_g_per_cm3": 3.51, "volume_Å3_per_atom": 28.29, "magnetic_order": "none", "dimensions_of_bonding": 3, "is_polar": false, "nearest_neighbours_Å": {"Mg–In": 2.99, "Ca–In": 3.36}, "neighbours": {"Ca": "5 In at 3.36 Å, 4 Mg at 3.56 Å and 4 Ca at 4.15 Å", "Mg": "4 In at 2.99 Å, 4 Mg at 3.26 Å and 4 Ca at 3.56 Å [cuboctahedron]", "In": "4 Mg at 2.99 Å and 5 Ca at 3.36 Å"}, "shortest_distances_of_other_pairs_Å": {"In–In": 3.82}, "lowest_mixture_of_other_formulas": [{"formula": "Ca3Mg7In4", "space_group": "C2/m", "share_of_atoms": 0.467, "formation_energy_eV_per_atom": -0.296, "structure_is_from": "Alexandria"}, {"formula": "CaIn", "space_group": "I4/mmm", "share_of_atoms": 0.333, "formation_energy_eV_per_atom": -0.586, "structure_is_from": "the Materials Project"}, {"formula": "Ca2Mg3In", "space_group": "P6_3/mmc", "share_of_atoms": 0.2, "formation_energy_eV_per_atom": -0.287, "structure_is_from": "our own calculations"}], "energy_above_that_mixture_meV_per_atom": 23}, "structure": {"cell": {"a": 4.613, "c": 15.954}, "sites": [["Ca", "4e", 0, 0, 0.1698], ["Mg", "4c", 0, 0.5, 0], ["In", "4e", 0, 0, 0.3802]], "relaxed_in": "r²SCAN", "before_relaxation": {"source": "a calculated one, made by putting other elements into a structure from the Materials Project or the Crystallography Open Database and relaxing it with the learned potential PET-OMat", "space_group": "I4/mmm", "cell": {"a": 4.557, "c": 16.491}, "sites": [["Ca", "4e", 0, 0, 0.1709], ["Mg", "4c", 0, 0.5, 0], ["In", "4e", 0, 0, 0.376]]}}, "notes_on_the_results": {"notes": ["The crystal lies 51 meV per atom above another structure of this formula, one from OQMD in space group P-62m. That structure has a formation energy of −0.419 eV per atom and 27.2 Å³ per atom, and is listed with 9 atoms in its primitive cell. On its own mesh of k-points, that structure's gap is zero in r²SCAN.", "No lower state came from starting with parallel or opposed spins. The first, coarse run had moments, which died in the relaxation."]}, "run_times": {"relaxation_and_ground_state": ["The learned potential PET-MAD, first guess at the structure, which DFT may not use (6 atoms): 14 s on 4 vCPUs (AMD EPYC).", "r²SCAN single point, 9 runs: from 7 s (6 atoms, 243 k-points, spin-polarised, light settings) to 16 s (6 atoms, 512 k-points) on 4 vCPUs, summing to 1.8 min.", "r²SCAN single point, 2 runs (12 atoms, 128 k-points, spin-polarised, light settings): 10 s each on 16 vCPUs (Intel Xeon).", "r²SCAN relaxation, 2 runs (6 atoms): 8 s (512 k-points, 6 steps) and 12 s (243 k-points, spin-polarised, 4 steps) on 16 vCPUs (Intel Xeon).", "r²SCAN single point with band energies (6 atoms, 288 k-points, bands at 128 k-points): 8 s on 4 vCPUs (AMD EPYC).", "Together these used 19 vCPU-minutes."]}}